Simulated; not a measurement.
{"formula": "TiRhPd2", "space_group": "P4/mmm", "property": "Bader charges", "method": {"name": "r²SCAN, with Bader's analysis of the density", "program": "our DFT code", "known_error": "In our tests on over 100 crystals, our DFT code's and VASP's mean charges of an element differed by 0.01 e in the median, and by about 0.3 e at most, in perchlorates, where our DFT code's match a calculation with all the electrons."}, "notes": ["A Bader charge is not an oxidation state: in a salt it's usually smaller, and in an alloy it also counts how the atoms share the space.", "Our own script averages the atoms' charges, and gives any maximum of the density on a bond between two like atoms of a non-metal or metalloid to those atoms.", "Electrons between the atoms, as in an electride, count as an atom's unless the density has a maximum there."], "values": {"mean_charges_e": {"Ti": 1.57, "Rh": -0.54, "Pd": -0.52}, "mean_basin_volumes_Å3": {"Ti": 9.4, "Rh": 16.5, "Pd": 16.0}}, "structure": {"cell": {"a": 3.831, "c": 3.942}, "sites": [["Ti", "1a", 0, 0, 0], ["Rh", "1c", 0.5, 0.5, 0], ["Pd", "2e", 0, 0.5, 0.5]], "relaxed_in": "r²SCAN", "starting_structure": "a calculated one from the Alexandria database"}, "ground_state": {"method": "r²SCAN", "program": "our DFT code", "energy_above_hull_meV_per_atom": 36, "magnetic_order": "none"}, "run_times": {"this_property": ["Our DFT code, r²SCAN single point with Bader charges (4 atoms, 3,456 k-points): 15 s on 4 vCPUs (AMD EPYC)."]}}